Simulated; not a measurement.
{"film": "amorphous In–W–Zn oxide (In:W:Zn = 3:1:2)", "defect": "one added H", "series": "Added H atoms in amorphous In–W–Zn oxide (In:W:Zn = 3:1:2), from site to site", "method": "Plane-wave PAW DFT in our DFT code, at the one k-point (¼, ¼, ¼) and at the film's own fixed lattice. r²SCAN found the structures, with the middle of a smooth cutoff at 330 eV in the searches and then at 540 eV. HSE06, DD-PBE0 and HISS are single points at those structures, at 510 eV. DD-PBE0 has 1/ε∞ = 0.254 of exact exchange, by the film's calculated ε∞, and HISS is a double range-separated hybrid. An even number of electrons was relaxed without spin, and then tested for a lower magnetic state in r²SCAN, but in the hybrids' single points only at saddles with a narrow gap, and where W has about a fifth or more of r²SCAN's highest filled level. \"HSE06, relaxed\" is no single point, but has each structure converged again in HSE06. At each charge DFT relaxed starting structures about the site, and for a full shell that stayed there a learned potential proposed more. The lowest form at the site was taken, which needn't be the lowest in the cell. Where hops were searched, it then settled, step by step, into any lower minimum that it reaches with its electrons kept, either over less than 0.2 eV or, if that minimum is no hop away, by a way no higher than its lowest hop. Values are for the settled form unless they say otherwise. No search was made for single electrons on one or two W ions, which r²SCAN may not hold. H was searched throughout one sphere, of radius 3.5 Å about an O, so its forms lie at different places. At +1 it's a hydroxyl. At −1 it was searched as H⁻ on metal, and separately as a hydroxyl beside two electrons that metals trap within 4.2 Å of the H, and a level takes the lower of those in each method unless it says otherwise. That second search mostly began by drawing two metals together as the O between them made way, or by making room for a lone pair on any Sn, Sb or Ge. It had no learned potential, hops or settling, so how fast its form arises is unknown, and charge 0 wasn't started from it. A formation energy has the Fermi level at the conduction edge, counts O from ½O₂ and H from ½H₂ at rest, and has Kumagai and Oba's correction for a charge's images. A level (q/q′) is the Fermi level at which those charges tie. Levels are counted from the same method's conduction edge in the perfect cell, with its atoms at rest, so a negative one is in the gap and a positive one in the band. That edge is at Γ, from a 2×2×2 mesh. Electrons that spread over more than a quarter of the atoms are the band's, and give no value. Atoms' shares and charges, lengths and harmonic wavenumbers are r²SCAN's. A free energy adds the ideal gas and three modes for each atom that comes or goes, and no other change in the film's vibrations or edges. To see whether the glass itself had relaxed, each full shell's form was undone, with any missing O put back in the best of up to 25 holes. A form one hop away wasn't, and may include such a gain. It's the end of one of the lowest few hops, and others may end lower. A metal counts as bonded to O and to H within 2.65 and 2.45 Å for In, 2.55 and 2.25 Å for W and 2.5 and 2.25 Å for Zn. A bond to O is broken or made if it passes that by 0.15 Å on both sides. Coordinates are in Å from the O, the vacant site, the H or the middle of two H.", "film's_making": "The film is modelled by 6 cubic and periodic cells of 155 atoms, with no surface and no hydrogen of their own. They're fully oxidised (In at +3, W at +6, Zn at +2), so no cation dopes them, and they have no carriers. A learned potential cooled each from a melt, at 30 K/ps from 1,900 to 700 K, at no pressure. Its cations began mixed at random, and cells so small can't show whether they would separate. r²SCAN relaxed the cells to zero pressure, though a cube keeps a shear stress, mostly of 1 to 2 GPa, and aged them: it put a vacancy (neutral, and +2) or a proton at each O, or a hydride beside each metal atom, relaxed, undid that and relaxed again, and kept forms that were over 0.04 eV lower with no O–O or metal–metal bond. A wider search can still find lower ones. A sputtered or ALD film isn't made so, and its structure may differ.", "known_errors": "A random sample of defects was repeated, across some tens of amorphous oxides of In or Sn with various other cations. At the same structures, 34 r²SCAN levels differed in VASP by 0.03 eV, and 70 formation energies by 0.05 (root mean squares; 2 and 4% of the gap). From each method's conduction edge, 136 levels lay on average 0.53 eV higher in r²SCAN than in the RPA with G₀W₀'s edge, and 0.38 higher in HSE06 (20 and 14% of G₀W₀'s gap). DD-PBE0's and HISS's differed from the RPA's by 2 and 4% of it (root mean squares), though their gaps are 19 and 23% wider. None of those was a one-electron level, or that of a hydroxyl's own search. At 16 sites in ten oxides with other cations than In, Ga and Zn, about 50% more starts were added to r²SCAN's search for a hydroxyl at −1. Fourteen kept their energy within 0.05 eV. One came out 0.09 eV higher, and one 0.74 lower, which lowers its level by about a third of r²SCAN's gap. The following tests are of the same methods in amorphous In–Ga–Zn oxides. At 34 sites r²SCAN's search was repeated with twice the effort and another seed. Of their 60 forms, 49 kept their energy within 0.05 eV. Seven came out lower, by up to 0.4 eV (about 30% of r²SCAN's gap), and four higher, by up to 0.75. Forms in five compositions were relaxed again in cells eight times as large, in r²SCAN at the lower cutoff and with no new search. Some bare vacancies then gave their electrons to the band, and fell by 0.4 to 1.5 eV (30% of r²SCAN's gap or more), so the small cell can hold forms that a film wouldn't. They were all three neutral ones whose filled level lay within 0.3 eV of the conduction edge, three of 13 from there to 0.7, and seven of nine at +1 within 0.6, but none of 13 deeper forms. With electrons kept at the defect, 39 levels moved by 0.05 eV (root mean square; 4% of that gap), and 81 formation energies by 0.06, but 20 others, in which more than five atoms move over 0.5 Å, by 0.18 (15%). Those tests were made before the hydroxyl was searched at −1. With about twice the starts its energy stayed within 0.05 eV at 17 of 24 sites, fell at six, by up to 0.3 eV (about 25% of r²SCAN's gap), and rose at one, by 0.4. A site then also starts from the whole cell's other minima, which lowered about one in eight, by a median of 0.3 eV and up to 1.2. Others may be missed by as much. In cells eight times as large, 20 forms with two electrons trapped beside one H were relaxed again too. Five of the nine whose filled level lay over r²SCAN's conduction edge or within 0.3 eV of it gave them to the band, but none of 11 deeper ones. With their electrons kept, their levels moved by 0.05 eV (root mean square; 3% of r²SCAN's gap). With the hydroxyl, 13 r²SCAN levels differed in VASP by 0.02 eV (2% of the gap), and 11 lay on average 0.57 eV over the RPA's, HSE06's 0.36 over, DD-PBE0's 0.04 under and HISS's 0.06 over (19, 12, 1 and 2% of G₀W₀'s gap). The correction for images puts its whole charge at the H, which by a model of two point charges lowers its level by about 0.02 eV.", "lab_check": "Nothing that this method gives for defects in this film has been checked against measurements. Against six measured amorphous oxides with Sn or Mg, HSE06's gaps were on average 31% too narrow, and HISS's and DD-PBE0's 12 and 15% off (root mean squares). What follows is of the same method in oxides of In, Ga and Zn alone. We found no measured thermodynamic level or formation energy of this defect in an amorphous film, so those and their trends with composition are unchecked. r²SCAN and HSE06 make H a shallow donor in crystalline ZnO, In₂O₃ and β-Ga₂O₃, as H or muonium is observed to be, while DD-PBE0 and HISS put its (+1/−1) level 0.3 eV under β-Ga₂O₃'s conduction edge. In dense amorphous InGaZnO₄ each method makes the lowest H⁺ stabler than the lowest H⁻ up to the conduction edge, in all eight cells, and in HSE06 no neutral atom was stable at any of 58 sites, as measured carriers and muons imply. A hydroxyl beside two trapped electrons, which was searched after that check, is stabler than the cell's lowest H⁺ at the edge in one of them in DD-PBE0 and HISS, and in none in r²SCAN or HSE06. With no bar set, H⁻'s filled level there (at the 50 or so sites where it stood out from the valence band) was on average 27% shallower in HSE06 than a measured state that grows with H but may be OH's, and 3 to 6% deeper in HISS and DD-PBE0. Five of hydrogen's harmonic wavenumbers in crystalline ZnO and In₂O₃ were 5.3% from measured ones in r²SCAN (root mean square, with the stretches' anharmonicity taken out), which just misses our bar of 5%. HSE06's gap of amorphous InGaZnO₄ is 21% under measured ones, and DD-PBE0's and HISS's are 8 to 9% over.", "cell": {"atoms": "In30 W10 Zn20 O95", "side_Å": 12.56, "film's_density_g/cm³": 6.67}, "site": "cell 5, site 118, an O that was chosen at random, apart from its cell's others", "cell's_gap_eV": {"r²SCAN": 1.87, "HSE06": 2.98, "DD-PBE0": 3.73, "HISS": 3.85, "HSE06, relaxed": 3.05}, "calculated_static_permittivity_in_the_correction": 18.7, "charges": [{"charge": "+1", "starting_structures": "54, of which 14 went to another place or bonding", "hydrogen_is": "a hydroxyl", "hydrogen": [{"nearest_O_Å": 0.97, "next_O_Å": 2.01, "between_those_O_Å": 2.89, "nearest_O's_metals": "Zn at 1.97 Å (4 O), In at 2.11 Å (4 O)", "Bader_charge_e": 0.6}], "from_the_chosen_site_Å": 3.34, "film's_change": {"furthest_move": "Zn by 1.09 Å", "move_over_0.5_Å": "2 Zn, 6 O, 1 W and 2 In", "bonds_broken": "4 In–O, 1 W–O and 2 Zn–O", "bonds_made": "2 In–O, 2 W–O and 3 Zn–O"}, "atoms_within_3.5_Å_xyz": "H 0.00 0.00 0.00; O -0.59 0.73 0.25; O 1.28 -1.47 0.50; Zn -2.04 1.29 -0.95; In -1.14 0.59 2.28; O -1.32 -2.15 1.14; W 0.07 -2.77 0.21; O -0.39 -2.33 -1.53; O 2.82 0.78 -0.01; Zn 1.90 1.85 -1.34; Zn 2.16 1.10 1.79; O 0.80 0.65 3.02; O -1.94 0.26 -2.67", "H's_wavenumbers_cm⁻¹": [3633, 900, 686], "formation_energy_eV": {"r²SCAN": -0.45, "HSE06": -0.45, "DD-PBE0": -0.11, "HISS": -0.33, "HSE06, relaxed": -0.43}, "of_which_the_images'_correction_in_r²SCAN_eV": 0.05}, {"charge": "0", "searched_without": "any start from the hydroxyl beside trapped electrons, which with one electron may be a form too, and the lowest", "starting_structures": "2, of which 1 trapped their charge elsewhere in the film and 1 gave electrons to the conduction band", "no_form": "r²SCAN found none here, and the hybrids weren't tried."}, {"charge": "−1", "searched_as": "H⁻ on metal", "starting_structures": "45, of which 2 went to another place or bonding and 3 gave electrons to the conduction band", "hydrogen_is": "H on metal", "hydrogen": [{"nearest_O_Å": 2.74, "its_metals": "Zn at 1.68 Å (3 O), In at 1.93 Å (4 O)", "Bader_charge_e": -0.45}], "from_the_chosen_site_Å": 2.73, "film's_change": {"furthest_move": "O by 2.08 Å", "move_over_0.5_Å": "3 O and 1 Zn", "bonds_broken": "1 In–O and 3 Zn–O", "bonds_made": "1 In–O and 3 Zn–O"}, "atoms_within_3.5_Å_xyz": "H 0.00 0.00 0.00; Zn -1.08 0.43 -1.21; In -0.40 -0.11 1.88; O -1.30 -2.36 -0.52; O -0.66 2.40 -1.24; O 0.00 -2.29 1.61; O -1.68 1.54 1.74; W 0.49 -2.94 -0.09; O 1.55 0.14 2.66; O 2.11 -2.24 0.08; O -3.02 0.59 -0.72; O -1.11 -0.39 -2.98; Zn 2.88 0.82 1.50; Zn 2.73 1.31 -1.64; Zn -2.15 2.74 0.05", "H's_wavenumbers_cm⁻¹": [1466, 902, 675], "formation_energy_eV": {"r²SCAN": 0.19, "HSE06": 0.01, "DD-PBE0": -0.34, "HISS": -0.48, "HSE06, relaxed": -0.01}, "of_which_the_images'_correction_in_r²SCAN_eV": 0.09, "to_add_for_a_free_energy_eV": {"for its H, against 0.05 bar of H₂": {"100 °C": 0.3}}}, {"charge": "−1", "searched_as": "a hydroxyl beside two trapped electrons", "starting_structures": "96, of which 22 went to another place or bonding, 26 gave electrons to the conduction band and 4 trapped their charge elsewhere in the film", "hydrogen_is": "a hydroxyl", "hydrogen": [{"nearest_O_Å": 0.968, "next_O_Å": 2.37, "between_those_O_Å": 3.29, "nearest_O's_metals": "Zn at 2.01 Å (4 O), In at 2.26 Å (5 O), W at 2.37 Å (6 O)", "Bader_charge_e": 0.56}], "trapped_electrons": {"of_the_highest_filled_level": "In with 4 O has 19% (and gains 0.64 e), In with 4 O has 16% (and gains 0.49 e)", "closest_of_those_metals": "In–In at 2.82 Å, against 3.68 in the perfect film"}, "from_the_chosen_site_Å": 3.11, "film's_change": {"furthest_move": "O by 2.55 Å", "move_over_0.5_Å": "5 O, 2 Zn and 1 In", "bonds_broken": "5 In–O and 1 Zn–O", "bonds_made": "3 In–O, 1 W–O and 3 Zn–O"}, "atoms_within_3.5_Å_xyz": "H 0.00 0.00 0.00; O -0.86 -0.41 0.16; O 2.35 0.25 0.00; Zn 1.53 1.33 -1.36; Zn -2.35 0.35 -0.98; O 1.12 -2.39 0.25; Zn 1.88 0.14 1.89; In -1.52 -0.20 2.31; W -0.68 -2.77 0.21; O 0.39 0.04 3.09; O -1.92 2.30 -0.94; O 1.10 2.96 -0.42; O 0.36 1.33 -2.91; O -0.99 -2.32 2.01; O -0.59 -2.78 -1.73; O -2.52 -2.36 -0.16", "H's_wavenumbers_cm⁻¹": [3674, 796, 680], "trapped_electrons'_Kohn–Sham_level_eV": {"r²SCAN": -1.32, "HSE06": -1.96, "DD-PBE0": -2.67, "HISS": -2.5, "HSE06, relaxed": -2.02}, "formation_energy_eV": {"r²SCAN": -0.09}, "of_which_the_images'_correction_in_r²SCAN_eV": 0.06, "relaxed_at_+1,_in_r²SCAN_at_the_lower_cutoff": {"over_the_form_given_at_+1_eV": 1.81, "film's_furthest_atom_from_its_first_place_Å": 2.3}}], "level_(+1/−1)_from_the_conduction_edge_eV": {"r²SCAN": 0.18, "HSE06": 0.0, "DD-PBE0": -0.35, "HISS": -0.29, "HSE06, relaxed": -0.02}, "that_level_with_each_form_at_−1_eV": {"searched as H⁻ on metal": {"r²SCAN": 0.32, "HSE06": 0.23, "DD-PBE0": -0.11, "HISS": -0.07, "HSE06, relaxed": 0.21}, "searched as a hydroxyl beside two trapped electrons": {"r²SCAN": 0.18, "HSE06": 0.0, "DD-PBE0": -0.35, "HISS": -0.29, "HSE06, relaxed": -0.02}}, "stable_charge_at_the_conduction_edge,_before_any_hop": {"r²SCAN": "+1", "HSE06": "−1", "DD-PBE0": "−1", "HISS": "−1", "HSE06, relaxed": "−1"}, "those_methods_agree_on_it": false, "notes": ["At charge +1, the film doesn't go back once the defect is undone, but in r²SCAN stays 0.22 eV over where it began.", "In the second form at −1, a start whose charge was trapped further off, and so doesn't count as this defect's, lay 0.1 eV lower in the search.", "In the second form at −1, the film doesn't go back once the defect is undone, but in r²SCAN stays 1.58 eV over where it began.", "The second search at −1 passed over 1 of its lowest minima, as undoing such a one left the glass itself lower."], "note_on_the_runs": "A run of rough relaxations has up to four, with the time of all and the steps of the longest.", "run_times": ["rough r²SCAN relaxations of a search, in our DFT code, 59 runs (155 to 156 atoms): 52 to 2,520 s each on 4 vCPUs (AMD EPYC, Intel Xeon).", "relaxations with a learned potential, and not DFT, 2 runs (156 atoms): 4 to 7 s each on one shared H100.", "r²SCAN relaxation and single point, in our DFT code, 6 runs (155 to 156 atoms): 191 to 591 s each on 8 vCPUs (AMD EPYC, Intel Xeon).", "single points in HSE06, DD-PBE0, HISS, with the search for lower states, in our DFT code, 4 runs (155 to 156 atoms): 45 to 67 s each on one H100.", "HSE06 relaxation and single point, in our DFT code, 4 runs (155 to 156 atoms): 32 to 38 s each on one H100.", "r²SCAN force constants by finite differences, in our DFT code, 3 runs (156 atoms): 341 to 642 s each on 8 vCPUs (AMD EPYC, Intel Xeon).", "the molecule H₂ in each method, in our DFT code (2 atoms): 42 s on one H200.", "single points in r²SCAN, HSE06, DD-PBE0, HISS, with the search for lower states, in our DFT code (155 atoms): 114 s on one H100.", "single points in HSE06, with the search for lower states, in our DFT code (155 atoms): 40 s on one H100."]}